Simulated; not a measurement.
{"material": "Zn0.67Mg0.33O with Sn on 2.08% of the cation sites and compensating vacancies on 2.08% of the cation sites, stress-free", "series": ["Zn0.67Mg0.33O with 1 X on cation sites and 1 cation vacancy, in a cell of 48 formula units, stress-free: the element X changes", "Zn0.67Mg0.33O with n Sn on cation sites and n cation vacancies, in a cell of 48 formula units, stress-free: the number n changes"], "method": "Plane-wave PAW DFT in our DFT code, with static nuclei, in a neutral periodic cell of 48 formula units, Zn30Mg16SnO48. Structures were searched with the learned potential PET-MAD, which also proposed the steps, and relaxed on r²SCAN+rVV10's forces at the k-point (¼, ¼, ¼). Values in r²SCAN, PBEsol and LDA are each relaxed again in that functional, on its own lattice, and HSE06's are single points on the r²SCAN+rVV10 structures. Energies, gaps and charges are taken on four k-points that include Γ, after a search for lower electronic states, which also tries spin in the main method, and in the others if the gap is narrow. A gap is between the last filled and the first empty level there, a defect's included. The smooth cutoff is centred at 570 eV, or 510 eV in HSE06. The cell's size and c/a are free, and it keeps its hexagonal or cubic shape. The cations are in one fixed quasi-random arrangement. VASP 6.6.1 repeated the r²SCAN+rVV10 points at (¼, ¼, ¼) and 600 eV. Coordinations are Hoppe's effective ones, with their weighted bond lengths. PET-MAD tried each compensating vacancy or guest anion on each site in turn, separately in each stress-free phase. The layered structure is the wurtzite's own cell, relaxed with each column's mean buckling held at zero, so it needn't be a minimum. Rock salt and zinc blende have a quasi-random arrangement of their own. Two cells' levels are lined up by the mean electrostatic potential at their O atoms. There is no vibrational, surface or interface energy.", "known_errors": ["The checks against measurements give mean differences, for r²SCAN+rVV10 unless another method is named. Our marks were set beforehand. A value's is in brackets, and changes between compositions or stresses have to be within 50% of their size, with 80% going the right way.", "The lattice constant a, against AlScN and GaScN films: 0.8% off on 13 values (mark 1%); the changes are 31% off; 9 of 9 go the right way. This met our marks.", "The ratio c/a, against AlScN, AlBN, GaScN and ZnMgO films: 0.9% off on 20 values (mark 1.5%); the changes are 33% off; 12 of 12 go the right way. This met our marks.", "The HSE06 gap, against AlScN, AlBN, AlYN and ZnMgO films: 12% off on 13 values (mark 10%); the changes are 39% off; 7 of 8 go the right way. This missed our marks.", "The dopant's share past which rock salt is lower than wurtzite, against where it first appears in films: 33% off on 4 values (mark 25%). This missed our marks. It's 49% against 35 to 40% in AlScN, 37% against 58% in ZnMgO, and 19% against 30% in AlCrN.", "Other dopants weren't checked, nor the effects of vacancies or strain.", "VASP's r²SCAN+rVV10 differs by 1% on 7 energies (of 339 meV per formula unit on average).", "In undoped crystals, on 33 energies (of 350 meV per formula unit on average), the differences from the RPA are 3% for r²SCAN+rVV10, 5% for r²SCAN, 9% for PBEsol, 6% for LDA and 4% for HSE06.", "A doped cell's stress-free phases are searched twice, the second time harder. So a lower form may remain.", "Another quasi-random arrangement of the dopants changed 36 energies between phases by 5% on average, and 27 meV per formula unit at most."], "energy_over_the_wurtzite_phase_meV_per_formula_unit": {"layered hexagonal (held flat)": {"r²SCAN+rVV10": 12.1, "r²SCAN": 22.6, "PBEsol": 25.2, "LDA": 19.9, "HSE06": 33.7, "r²SCAN+rVV10 in VASP": 11.0, "methods_agree_on_the_sign": "yes"}, "rock salt": {"r²SCAN+rVV10": -23.9, "r²SCAN": 24.0, "PBEsol": 33.1, "LDA": 9.4, "HSE06": 73.1, "r²SCAN+rVV10 in VASP": -27.8, "methods_agree_on_the_sign": "no"}, "zinc blende": {"r²SCAN+rVV10": 40.7, "r²SCAN": 40.2, "PBEsol": 36.3, "LDA": 37.0, "HSE06": 43.5, "r²SCAN+rVV10 in VASP": 40.2, "methods_agree_on_the_sign": "yes"}}, "lowest_of_these": {"r²SCAN+rVV10": "rock salt", "r²SCAN": "wurtzite", "PBEsol": "wurtzite", "LDA": "wurtzite", "HSE06": "wurtzite", "r²SCAN+rVV10 in VASP": "rock salt"}, "changes": {"from": "ZnO with Mg on 33.3% of the cation sites, stress-free", "the layered hexagonal (held flat) phase's energy over the wurtzite phase's, in meV per formula unit": {"r²SCAN+rVV10": -30.1, "r²SCAN": -31.1, "PBEsol": -30.1, "LDA": -30.0, "HSE06": -33.7, "methods_agree_on_the_sign": "yes"}, "the rock salt phase's energy over the wurtzite phase's, in meV per formula unit": {"r²SCAN+rVV10": -39.4, "r²SCAN": -41.0, "PBEsol": -39.8, "LDA": -41.4, "HSE06": -43.5, "methods_agree_on_the_sign": "yes"}, "the zinc blende phase's energy over the wurtzite phase's, in meV per formula unit": {"r²SCAN+rVV10": 12.3, "r²SCAN": 11.4, "PBEsol": 11.7, "LDA": 13.2, "HSE06": 9.9, "methods_agree_on_the_sign": "yes"}, "the wurtzite phase's gap, in eV": {"r²SCAN+rVV10": -0.41, "r²SCAN": -0.48, "PBEsol": -0.45, "LDA": -0.43, "HSE06": -0.49, "methods_agree_on_the_sign": "yes"}, "the wurtzite phase's last filled and first empty levels, in eV": {"HSE06": [0.4, -0.09]}}, "phases": {"wurtzite": {"search": "PET-MAD relaxed 91 starts, of which 91 kept this phase, and r²SCAN+rVV10 refined 6.", "r²SCAN+rVV10": {"a_A": 3.265, "c_A": 5.086, "c_over_a": 1.558, "mean_u": 0.3946, "least_and_most_buckling_of_a_column_A": [0.04, 0.58], "volume_per_cation_site_A3": 23.47, "by_element": {"Zn": {"coordination": 4.0, "bond_A": 1.971, "bader_charge_e": 1.28}, "Mg": {"coordination": 3.9, "bond_A": 1.961, "bader_charge_e": 1.74}, "Sn": {"coordination": 4.9, "bond_A": 2.03, "bader_charge_e": 2.43}, "O": {"coordination": 3.9, "bond_A": 1.969, "bader_charge_e": -1.43}}}, "r²SCAN": {"a_A": 3.269, "c_A": 5.127}, "PBEsol": {"a_A": 3.268, "c_A": 5.126}, "LDA": {"a_A": 3.23, "c_A": 5.051}, "gap_eV": {"r²SCAN+rVV10": 1.62, "r²SCAN": 1.59, "PBEsol": 1.03, "LDA": 1.16, "HSE06": 2.85}, "lowest_sites_found": [{"what": "cation vacancy", "bonded_sites": ["O", "O", "O", "O"], "nearest_dopant_A": 5.1}]}, "layered hexagonal (held flat)": {"r²SCAN+rVV10": {"a_A": 3.439, "c_A": 4.366, "c_over_a": 1.269, "mean_u": 0.5, "least_and_most_buckling_of_a_column_A": [0.0, 0.0], "volume_per_cation_site_A3": 22.36, "by_element": {"Zn": {"coordination": 4.5, "bond_A": 2.031, "bader_charge_e": 1.3}, "Mg": {"coordination": 4.7, "bond_A": 2.022, "bader_charge_e": 1.74}, "Sn": {"coordination": 5.0, "bond_A": 2.003, "bader_charge_e": 2.46}, "O": {"coordination": 4.5, "bond_A": 2.029, "bader_charge_e": -1.45}}}, "r²SCAN": {"a_A": 3.447, "c_A": 4.382}, "PBEsol": {"a_A": 3.445, "c_A": 4.393}, "LDA": {"a_A": 3.405, "c_A": 4.332}, "gap_eV": {"r²SCAN+rVV10": 1.91, "r²SCAN": 1.95, "PBEsol": 1.37, "LDA": 1.48, "HSE06": 3.16}, "last_filled_and_first_empty_levels'_shifts_from_the_wurtzite_phase_eV": {"HSE06": [-0.13, 0.18]}}, "rock salt": {"search": "PET-MAD relaxed 91 starts, of which 91 kept this phase, and r²SCAN+rVV10 refined 14.", "r²SCAN+rVV10": {"a_A": 4.242, "volume_per_cation_site_A3": 19.09, "by_element": {"Zn": {"coordination": 5.9, "bond_A": 2.125, "bader_charge_e": 1.32}, "Mg": {"coordination": 5.9, "bond_A": 2.101, "bader_charge_e": 1.75}, "Sn": {"coordination": 5.9, "bond_A": 2.058, "bader_charge_e": 2.5}, "O": {"coordination": 5.8, "bond_A": 2.115, "bader_charge_e": -1.46}}}, "r²SCAN": {"a_A": 4.254}, "PBEsol": {"a_A": 4.256}, "LDA": {"a_A": 4.203}, "gap_eV": {"r²SCAN+rVV10": 2.25, "r²SCAN": 2.25, "PBEsol": 1.54, "LDA": 1.76, "HSE06": 3.43}, "last_filled_and_first_empty_levels'_shifts_from_the_wurtzite_phase_eV": {"HSE06": [0.08, 0.66]}, "lowest_sites_found": [{"what": "cation vacancy", "bonded_sites": ["O", "O", "O", "O", "O", "O"], "nearest_dopant_A": 4.2}]}, "zinc blende": {"search": "PET-MAD relaxed 91 starts, of which 91 kept this phase, and r²SCAN+rVV10 refined 8.", "r²SCAN+rVV10": {"a_A": 4.554, "volume_per_cation_site_A3": 23.61, "by_element": {"Zn": {"coordination": 4.0, "bond_A": 1.97, "bader_charge_e": 1.27}, "Mg": {"coordination": 4.0, "bond_A": 1.956, "bader_charge_e": 1.73}, "Sn": {"coordination": 4.0, "bond_A": 1.965, "bader_charge_e": 2.36}, "O": {"coordination": 3.9, "bond_A": 1.966, "bader_charge_e": -1.42}}}, "r²SCAN": {"a_A": 4.566}, "PBEsol": {"a_A": 4.566}, "LDA": {"a_A": 4.51}, "gap_eV": {"r²SCAN+rVV10": 1.42, "r²SCAN": 1.44, "PBEsol": 0.89, "LDA": 0.99, "HSE06": 2.56}, "last_filled_and_first_empty_levels'_shifts_from_the_wurtzite_phase_eV": {"HSE06": [0.08, -0.21]}, "lowest_sites_found": [{"what": "cation vacancy", "bonded_sites": ["O", "O", "O", "O"], "nearest_dopant_A": 3.2}]}}, "r²SCAN+rVV10_structure_of_the_wurtzite_phase": {"cell_A": [[9.794, 0.0, 0.0], [0.0, 11.31, 0.0], [0.0, 0.0, 10.172]], "fractional_positions": {"Zn": "0.9998 0.0017 0.9982; 0.1703 0.2472 0.9992; 0.9998 0.1649 0.2497; 0.0003 0.0006 0.5016; 0.1652 0.2522 0.5025; 0.0001 0.1710 0.7502; 0.1705 0.4175 0.7498; 0.1686 0.9236 0.2552; 0.9993 0.4985 0.5129; 0.1664 0.9176 0.7487; 0.3350 0.1671 0.2546; 0.5011 0.4170 0.2528; 0.5012 0.2495 0.5033; 0.3368 0.5001 0.0043; 0.4991 0.7508 0.9993; 0.5012 0.9171 0.2522; 0.4992 0.7486 0.5037; 0.4984 0.9135 0.7507; 0.8308 0.2477 0.9992; 0.6650 0.1654 0.2520; 0.6668 0.9978 0.5048; 0.8332 0.2503 0.5021; 0.6653 0.1673 0.7515; 0.8327 0.4178 0.7497; 0.6638 0.4994 0.0013; 0.8297 0.9236 0.2546; 0.6687 0.5001 0.5020; 0.8329 0.7474 0.5133; 0.6693 0.6658 0.7490; 0.8365 0.9180 0.7476", "Mg": "0.1694 0.4109 0.2508; 0.0004 0.4958 0.9814; 0.1681 0.7527 0.9774; 0.1613 0.7489 0.5141; 0.3333 0.0013 0.0005; 0.4996 0.2514 0.0015; 0.3329 0.9984 0.5026; 0.3344 0.1663 0.7507; 0.5006 0.4171 0.7509; 0.3379 0.6688 0.2545; 0.3325 0.4996 0.5006; 0.3338 0.6641 0.7503; 0.6669 0.0004 0.9966; 0.8291 0.4110 0.2508; 0.8315 0.7524 0.9798; 0.6614 0.6675 0.2514", "Sn": "0.9996 0.6672 0.2201", "O": "0.9994 0.9975 0.1948; 0.1673 0.2468 0.1949; 0.9998 0.1670 0.4440; 0.1656 0.4182 0.4426; 0.0009 0.0048 0.6949; 0.1694 0.2490 0.6958; 0.0002 0.1689 0.9456; 0.1711 0.4153 0.9485; 0.9994 0.4918 0.1922; 0.1742 0.7541 0.1916; 0.9995 0.6662 0.4231; 0.1661 0.9141 0.4471; 0.0014 0.4902 0.7011; 0.1778 0.7554 0.7033; 0.0000 0.6659 0.0093; 0.1671 0.9210 0.9466; 0.3349 0.0011 0.1951; 0.4999 0.2513 0.1949; 0.3330 0.1659 0.4483; 0.5003 0.4166 0.4470; 0.3358 0.0023 0.6949; 0.4993 0.2513 0.6976; 0.3367 0.1662 0.9440; 0.4997 0.4160 0.9445; 0.3318 0.5020 0.2008; 0.4995 0.7511 0.1953; 0.3286 0.6670 0.4470; 0.4998 0.9159 0.4460; 0.3368 0.4990 0.6927; 0.5004 0.7474 0.6965; 0.3345 0.6648 0.9454; 0.4992 0.9173 0.9464; 0.6652 0.0005 0.1910; 0.8326 0.2471 0.1949; 0.6668 0.1649 0.4457; 0.8346 0.4171 0.4427; 0.6650 0.0009 0.6983; 0.8310 0.2493 0.6953; 0.6637 0.1667 0.9466; 0.8301 0.4153 0.9476; 0.6683 0.5015 0.1972; 0.8251 0.7541 0.1910; 0.6676 0.6667 0.4433; 0.8340 0.9142 0.4464; 0.6655 0.4990 0.6952; 0.8278 0.7543 0.7011; 0.6651 0.6655 0.9472; 0.8336 0.9197 0.9446"}}, "run_times": ["one phase's search with PET-MAD, and its r²SCAN+rVV10 relaxations in our DFT code, 6 runs (95 atoms): 242 to 840 s each on 8 vCPUs (AMD EPYC, Intel Xeon).", "one route's r²SCAN+rVV10 relaxations and elastic bands in our DFT code, with starts and steps from PET-MAD (95 atoms): 829 s on 8 vCPUs (AMD EPYC).", "r²SCAN+rVV10 single points in our DFT code, with a search for lower electronic states and Bader charges (95 atoms): 1,425 s on 8 vCPUs (Intel Xeon).", "the phases, bands and saddle relaxed again in r²SCAN, in our DFT code, with steps from PET-MAD (95 atoms): 897 s on 8 vCPUs (AMD EPYC).", "r²SCAN single points in our DFT code, with a search for lower electronic states (95 atoms): 108 s on 8 vCPUs (AMD EPYC).", "the phases, bands and saddle relaxed again in PBEsol, in our DFT code, with steps from PET-MAD (95 atoms): 690 s on 8 vCPUs (AMD EPYC).", "PBEsol single points in our DFT code, with a search for lower electronic states (95 atoms): 212 s on 8 vCPUs (Intel Xeon).", "the phases, bands and saddle relaxed again in LDA, in our DFT code, with steps from PET-MAD (95 atoms): 667 s on 8 vCPUs (AMD EPYC).", "LDA single points in our DFT code, with a search for lower electronic states (95 atoms): 154 s on 8 vCPUs (AMD EPYC).", "HSE06 single points in our DFT code, with a search for lower electronic states (95 atoms): 42 s on one H100."]}